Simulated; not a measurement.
{"formula": "Cu2Au8In", "space_group": "C2/m", "property": "orbital make-up of the electronic states", "method": {"name": "r²SCAN, with Löwdin's projections of the states", "program": "our DFT code", "known_error": "In our tests on 61 crystals, our DFT code and VASP agreed within 0.05 eV on a centre and 1 point on a share nine times in ten, but another choice of orbitals often changes a share by 10 to 60% of itself, and typically moves a centre by 0.1 eV, or by 0.3 for an early metal's d and 0.7 for a metal's p."}, "notes": ["Our DFT code projects the states on free atoms' orbitals, made orthogonal by Löwdin's method, and our own script averages over energy, so counts and shares are approximate.", "A shell's centre is the mean energy of the middle 80% of its filled states, over all its element's atoms, and its marks are the means around their 10% and 90% points. Its count includes its share of the bonds, so a formally empty shell has one too.", "Energies are from the Fermi level, and states are counted down to −12 eV, or −17 for In 5s and In 5p. A shell may have gaps between its marks, so its centre is a mean and needn't be a level. Weight in a distant band can pull a mark far out, and the centre too.", "Densities of states are of both spins, and are converged to about 5%, except beside narrow peaks and in dips. Those at the Fermi level are averaged over about 0.1 eV, so beside a steep edge they take in its tail.", "These states are calculated without spin–orbit coupling, which would split Au 5d and In 5p."], "caution": "Some of these results are doubtful; see the notes after them.", "values": {"filled_shells": {"Cu 3d": {"electrons_per_atom": 9.8, "centre_eV": -2.36, "lower_mark_eV": -4.3, "upper_mark_eV": -1.7}, "Au 5d": {"electrons_per_atom": 9.7, "centre_eV": -4.58, "lower_mark_eV": -6.4, "upper_mark_eV": -2.5}, "In 5s": {"electrons_per_atom": 1.4, "centre_eV": -6.21, "lower_mark_eV": -9.3, "upper_mark_eV": -0.8}, "In 5p": {"electrons_per_atom": 2.4, "centre_eV": -4.39, "lower_mark_eV": -7.7, "upper_mark_eV": -0.6}}, "states_at_the_fermi_level_per_eV_per_atom": 0.28, "mean_states_per_eV_per_atom_in_ranges_from_the_fermi_level": {"−1.5 to 0 eV": 0.33, "−0.3 to 0 eV": 0.3, "0 to 0.3 eV": 0.27, "0 to 1.5 eV": 0.26}, "shares_at_the_fermi_level_percent": {"Au 5d": 21, "In 5p": 12, "Cu 3d": 8, "In 5s": 5, "the rest": 54}, "states_at_the_fermi_level_per_eV_per_atom_of_its_element": {"Cu 3d": 0.11, "Au 5d": 0.079, "In 5s": 0.17, "In 5p": 0.38}}, "structure": {"cell": {"a": 14.368, "b": 4.139, "c": 6.573, "beta": 108.61}, "sites": [["Cu", "4i", 0.2771, 0, 0.3564], ["Au", "4i", 0.1051, 0, 0.4647], ["Au", "4i", 0.1816, 0, 0.9239], ["Au", "4i", 0.35, 0, 0.7858], ["Au", "4i", 0.4534, 0, 0.2759], ["In", "2a", 0, 0, 0]], "relaxed_in": "r²SCAN", "starting_structure": "a calculated one from the Alexandria database"}, "ground_state": {"method": "r²SCAN", "program": "our DFT code", "energy_above_hull_meV_per_atom": 13, "magnetic_order": "none"}, "notes_on_the_results": {"notes": ["Within 1.5 eV of the Fermi level the density of states, per eV and atom and averaged over about 0.1 eV, is highest (0.44) at the lower end of that range. Within 1.5 eV of the Fermi level it is lowest (0.25) at +0.90 eV.", "The rest of the states lies in shells that aren't named, such as most elements' outer s, or in no orbital, as between the atoms. At the Fermi level it is so large that the named shells are a poor description. Most metals' empty p shells aren't projected on, so their neighbours' counts and shares take in part of that weight."]}, "run_times": {"this_property": ["Our DFT code, r²SCAN single point with density of states (11 atoms, 486 k-points, 3,179-point k-mesh for the density of states): 94 s on 16 vCPUs (AMD EPYC)."]}}